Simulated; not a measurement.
{"formula": "Sr2Pd3O8", "space_group": "R-3m", "property": "infrared spectrum", "method": {"name": "r²SCAN, from the harmonic vibrations at Γ and the Born charges", "program": "dft", "known_error": "In our tests of r²SCAN on 200 measured infrared and Raman lines of 41 crystals, half of the frequencies were within 1.6% and nine in ten within 7%, soft ones worst, but no intensity was compared with a measurement."}, "notes": ["By symmetry, the optical modes are 4A1g + 5Eg, seen in Raman spectra alone; 5A2u + 7Eu, seen in infrared spectra alone; and 2A1u + A2g, seen in neither.", "Only a few kinds of bond are examined in naming a mode's motion, so it may also stretch others.", "The lines are at their harmonic, transverse frequencies. Stability away from Γ wasn't calculated. Intensities are areas, averaged over directions and for a mole of the formula as it's written. A relative one has the largest as 100, and is null where symmetry forbids the line. Brackets give the direction of the field that is absorbed. Only the main shares of the kinetic energy are given."], "caution": "The crystal's structure or ground state is in some doubt; see the notes after the results.", "structure": {"cell": {"a": 6.221, "c": 16.266}, "sites": [["Sr", "6c", 0, 0, 0.3543], ["Pd", "9d", 0.5, 0, 0.5], ["O", "6c", 0, 0, 0.1065], ["O", "18h", 0.1481, 0.8519, 0.2323]], "relaxed_in": "r²SCAN", "starting_structure": "a calculated one, made by putting other elements into a structure from the Materials Project or the Crystallography Open Database and relaxing it with the learned potential PET-OMat"}, "values": {"infrared_active_lines": 12, "strongest_line_cm-1": 480, "its_intensity_km_per_mol": 5575, "total_intensity_km_per_mol": 8370, "highest_polar_longitudinal_frequency_cm-1": 658, "lines": [{"frequency_cm-1": 144, "symmetry": "A1g", "relative_intensity": null, "raman_active": true, "kinetic_energy": "Sr 97%"}, {"frequency_cm-1": 150, "symmetry": "Eu (⊥ c)", "relative_intensity": 2, "raman_active": false, "kinetic_energy": "Sr 65%, Pd 28%"}, {"frequency_cm-1": 162, "symmetry": "A1u", "relative_intensity": null, "raman_active": false, "kinetic_energy": "Pd 76%, O 24%"}, {"frequency_cm-1": 172, "symmetry": "Eg", "relative_intensity": null, "raman_active": true, "kinetic_energy": "Sr 98%"}, {"frequency_cm-1": 189, "symmetry": "A2u (∥ c)", "relative_intensity": 7, "raman_active": false, "kinetic_energy": "Sr 70%, Pd 23%"}, {"frequency_cm-1": 202, "symmetry": "Eu (⊥ c)", "relative_intensity": 0, "raman_active": false, "kinetic_energy": "Pd 80%, O 19%"}, {"frequency_cm-1": 270, "symmetry": "Eg", "relative_intensity": null, "raman_active": true, "kinetic_energy": "O 99%"}, {"frequency_cm-1": 291, "symmetry": "Eu (⊥ c)", "relative_intensity": 4, "raman_active": false, "kinetic_energy": "Pd 89%"}, {"frequency_cm-1": 339, "symmetry": "A2u (∥ c)", "relative_intensity": 0, "raman_active": false, "kinetic_energy": "Pd 77%, O 22%"}, {"frequency_cm-1": 375, "symmetry": "Eu (⊥ c)", "relative_intensity": 0, "raman_active": false, "kinetic_energy": "O 91%"}, {"frequency_cm-1": 392, "symmetry": "A1g", "relative_intensity": null, "raman_active": true, "kinetic_energy": "O 98%"}, {"frequency_cm-1": 430, "symmetry": "A1g", "relative_intensity": null, "raman_active": true, "kinetic_energy": "O 100%"}, {"frequency_cm-1": 431, "symmetry": "A2u (∥ c)", "relative_intensity": 3, "raman_active": false, "kinetic_energy": "O 73%, Pd 27%"}, {"frequency_cm-1": 457, "symmetry": "Eg", "relative_intensity": null, "raman_active": true, "kinetic_energy": "O 100%", "motion": "stretches Pd–O"}, {"frequency_cm-1": 461, "symmetry": "Eu (⊥ c)", "relative_intensity": 7, "raman_active": false, "kinetic_energy": "O 90%", "motion": "stretches Pd–O"}, {"frequency_cm-1": 468, "symmetry": "A1u", "relative_intensity": null, "raman_active": false, "kinetic_energy": "O 76%, Pd 24%", "motion": "stretches Pd–O"}, {"frequency_cm-1": 480, "symmetry": "Eu (⊥ c)", "relative_intensity": 100, "raman_active": false, "kinetic_energy": "O 79%, Pd 21%", "motion": "stretches Pd–O"}, {"frequency_cm-1": 499, "symmetry": "A2g", "relative_intensity": null, "raman_active": false, "kinetic_energy": "O 100%", "motion": "stretches Pd–O"}, {"frequency_cm-1": 513, "symmetry": "Eg", "relative_intensity": null, "raman_active": true, "kinetic_energy": "O 100%", "motion": "stretches Pd–O"}, {"frequency_cm-1": 549, "symmetry": "A2u (∥ c)", "relative_intensity": 0, "raman_active": false, "kinetic_energy": "O 92%", "motion": "stretches Pd–O"}, {"frequency_cm-1": 560, "symmetry": "Eg", "relative_intensity": null, "raman_active": true, "kinetic_energy": "O 99%", "motion": "stretches Pd–O"}, {"frequency_cm-1": 592, "symmetry": "Eu (⊥ c)", "relative_intensity": 10, "raman_active": false, "kinetic_energy": "O 86%", "motion": "stretches Pd–O"}, {"frequency_cm-1": 602, "symmetry": "A2u (∥ c)", "relative_intensity": 16, "raman_active": false, "kinetic_energy": "O 86%", "motion": "stretches Pd–O"}, {"frequency_cm-1": 609, "symmetry": "A1g", "relative_intensity": null, "raman_active": true, "kinetic_energy": "O 99%", "motion": "stretches Pd–O"}]}, "ground_state": {"method": "r²SCAN", "program": "dft", "energy_above_hull_meV_per_atom": 20, "magnetic_order": "none"}, "notes_on_the_results": {"notes": ["The Born charges, as means over directions and each element's atoms, are 2.65 for Sr, 3.31 for Pd and −1.90 for O. A line's dipole needn't follow from the mean Born charges, since their principal values run from 2.11 to 3.75 for Sr, from 0.84 to 6.25 for Pd and from −3.01 to −0.45 for O.", "The remaining notes are on the crystal's structure and ground state.", "The crystal lies 20 meV per atom above another structure of this formula, one from Alexandria in space group C2/m.", "In our tests on compounds of Rh, Ir, Pd, Pt or Au with oxygen or a halogen, so narrow a gap in r²SCAN was typically 45 to 65% narrower than HSE06's, which may itself be too wide."]}, "run_times": {"this_property": ["r²SCAN DFPT Γ-point phonons, permittivity and Born charges with their ground state (13 atoms, 5×5×5 k-mesh, further k-points of its own for the field's response): 45 s on 16 vCPUs (AMD EPYC)."]}}